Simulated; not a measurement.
{"formula": "SrYb4Si5O17", "space_group": "P2_1/m", "property": "a calculation that gave no result", "of": {"calculation": "a calculation under pressure"}, "method": {"name": "a calculation under pressure, for the crystal as relaxed in r²SCAN", "program": "The DFT code for the ground state"}, "notes": ["The remaining notes are on the crystal's structure and ground state.", "r²SCAN binds trivalent Yb too weakly, by about 0.6 eV for each Yb atom beyond its usual error, and divalent YbCl₂ by 0.4, in our tests against measurement. It also puts Yb's filled 4f levels too high, which narrows the gap of a compound of divalent Yb or closes it.", "Beside the open 4f shell of trivalent Ce, Eu or Yb, the gap in r²SCAN usually opens at the 4f levels, and was 4 to 8 times too narrow in our tests on five oxides.", "With spin–orbit coupling a gap in r²SCAN is usually too narrow, so it needn't be nearer the real one than the gap without.", "r²SCAN can choose the wrong magnetic order, or give one to a crystal that really has none."], "caution": "The crystal's structure or ground state is in some doubt; see the notes after the results.", "structure": {"cell": {"a": 5.475, "b": 19.483, "c": 6.79, "beta": 106.48}, "sites": [["Sr", "2e", 0.2476, 0.25, 0.2725], ["Yb", "4f", 0.3009, 0.0398, 0.615], ["Yb", "4f", 0.35, 0.6587, 0.0259], ["Si", "2e", 0.0686, 0.25, 0.7669], ["Si", "4f", 0.1981, 0.0619, 0.0956], ["Si", "4f", 0.2301, 0.6354, 0.5034], ["O", "2a", 0, 0, 0], ["O", "2e", 0.3602, 0.25, 0.9129], ["O", "2e", 0.8694, 0.25, 0.9045], ["O", "4f", 0.0238, 0.1832, 0.6141], ["O", "4f", 0.0461, 0.131, 0.1177], ["O", "4f", 0.1027, 0.5621, 0.5297], ["O", "4f", 0.3701, 0.0744, 0.937], ["O", "4f", 0.3779, 0.034, 0.3143], ["O", "4f", 0.3768, 0.6734, 0.7142], ["O", "4f", 0.4137, 0.6291, 0.3521]], "relaxed_in": "r²SCAN", "starting_structure": "a calculated one from the Materials Project"}, "ground_state": {"method": "r²SCAN", "program": "dft", "energy_above_hull_meV_per_atom": 1, "magnetic_order": "antiferromagnetic", "kind_of_order_is_decided_in_this_method": false}, "notes_on_the_results": {"notes": ["A strained cell's calculation didn't finish.", "The remaining notes are on the crystal's structure and ground state.", "The magnetic order is undecided, since the lowest states are too close to rank with confidence.", "The ground state's band edges weren't searched for again with spin–orbit coupling, so its gap with that may be too wide."]}, "run_times": {"this_calculation": ["r²SCAN relaxation in a fixed cell, with its SCF unconverged, 3 runs (54 atoms, 60 k-points, spin-polarised): 12 to 45 min each on 16 vCPUs, summing to 71 min.", "r²SCAN relaxation in a fixed cell (54 atoms, 60 k-points, spin-polarised, 11 steps): 4.0 h on 32 vCPUs (Intel Xeon).", "r²SCAN relaxation in a fixed cell (54 atoms, 60 k-points, spin-polarised, 7 steps): 95 min on 16 vCPUs (Intel Xeon).", "r²SCAN relaxation in a fixed cell, unfinished (54 atoms, 60 k-points, spin-polarised): 5.0 h on 32 vCPUs (Intel Xeon).", "Together these used 332 vCPU-hours."]}}